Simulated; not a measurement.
{"formula": "CaCu9Zn2", "space_group": "I4_1/amd", "property": "relaxed structure and formation energy", "method": {"name": "r²SCAN", "program": "dft", "known_error": "On alloys and other crystals with few anions or none in our tests, it missed measured formation enthalpies by 0.05 eV per atom and volumes by 1.5% on average. Its competing phases and elements may have used any of our builds. Put on one zero, their energies agreed within 0.13 meV per atom in nine of ten, but about one magnetic run in fifty ended in another state."}, "notes": ["A learned potential took the relaxation's first steps, and DFT finished it. No distortion of lower symmetry was looked for, except any that an order of spins or orbitals brings, so the crystal may be unstable against one.", "The hull is built from a list of measured and predicted phases of these elements, in the same method. Most of those were relaxed by a learned potential and then loosely by DFT, which in a few left the potential's cell as it was.", "In our tests the cohesive energies of 22 transition metals missed by 0.4 eV per atom on average, and a compound carries its elements' errors in proportion.", "The states at the Fermi level are averaged over about 0.1 eV.", "A label such as Cu1 counts that element's sites, in the structure's order.", "The formation energy is relative to fcc Ca, fcc Cu and hcp Zn.", "Our list of phases has no other structure of this formula, so none was compared."], "structure": {"origin_choice": 2, "cell": {"a": 10.005, "c": 6.522}, "sites": [["Ca", "4a", 0, 0.75, 0.125], ["Cu", "4b", 0, 0.25, 0.375], ["Cu", "32i", 0.1231, 0.0421, 0.1816], ["Zn", "8d", 0, 0, 0.5]], "relaxed_in": "r²SCAN", "before_relaxation": {"source": "a calculated one from the Alexandria database", "space_group": "I4_1/amd", "origin_choice": 2, "cell": {"a": 10.162, "c": 6.584}, "sites": [["Ca", "4a", 0, 0.75, 0.125], ["Cu", "4b", 0, 0.25, 0.375], ["Cu", "32i", 0.1229, 0.0422, 0.1806], ["Zn", "8d", 0, 0, 0.5]]}}, "values": {"formation_energy_eV_per_atom": -0.081, "energy_above_hull_meV_per_atom": 25, "cohesive_energy_eV_per_atom": 3.42, "band_gap_eV": 0.0, "states_at_fermi_level_per_eV_per_atom": 0.31, "unenhanced_sommerfeld_coefficient_mJ_per_K2_per_mol_of_atoms": 0.72, "density_g_per_cm3": 7.56, "volume_Å3_per_atom": 13.6, "magnetic_order": "none", "dimensions_of_bonding": 3, "is_polar": false, "nearest_neighbours_Å": {"Cu–Zn": 2.45, "Ca–Cu": 3.14}, "neighbours": {"Ca": "18 Cu (8 at 3.14, 8 at 3.19 and 2 at 3.26 Å) and 4 Zn at 3.50 Å", "Cu1": "4 Zn at 2.63 Å, 8 Cu at 2.73 Å and 2 Ca at 3.26 Å", "Cu2": "2 Zn at 2.45 and 2.48 Å, 8 Cu at 2.46 to 2.79 Å and 2 Ca at 3.14 and 3.19 Å", "Zn": "10 Cu (4 at 2.45, 4 at 2.48 and 2 at 2.63 Å) and 2 Ca at 3.50 Å"}, "shortest_distances_of_other_pairs_Å": {"Zn–Zn": 3.9}, "lowest_mixture_of_other_formulas": [{"formula": "Cu3Zn", "space_group": "Pm-3m", "share_of_atoms": 0.5, "formation_energy_eV_per_atom": -0.076, "structure_is_by_analogy": true}, {"formula": "CaCu5", "space_group": "P6/mmm", "share_of_atoms": 0.333, "formation_energy_eV_per_atom": -0.115, "structure_is_from": "the Materials Project"}, {"formula": "Ca2Cu7Zn3", "space_group": "P2/m", "share_of_atoms": 0.167, "formation_energy_eV_per_atom": -0.181, "structure_is_by_analogy": true}], "energy_above_that_mixture_meV_per_atom": 25}, "notes_on_the_results": {"notes": ["The relaxed crystal is itself among the listed phases, one from Alexandria.", "No lower state came from starting with parallel spins."]}, "run_times": {"relaxation_and_ground_state": ["The learned potential PET-MAD, first guess at the structure, which DFT may not use (24 atoms): 13 s on 4 vCPUs (Intel Xeon).", "r²SCAN single point, 2 runs (24 atoms): 26 s (96 k-points, light settings) and 43 s (32 k-points, spin-polarised) on 4 vCPUs (Intel Xeon).", "r²SCAN single point, 3 runs (24 atoms): from 13 s (96 k-points, spin-polarised, light settings) to 50 s (320 k-points) on 16 vCPUs (Intel Xeon), summing to 80 s.", "r²SCAN relaxation (24 atoms, 160 k-points, 4 steps): 30 s on 16 vCPUs (Intel Xeon).", "r²SCAN single point with band energies (24 atoms, 160 k-points, bands at 81 k-points): 57 s on 16 vCPUs (Intel Xeon).", "Together these used 50 vCPU-minutes."]}}